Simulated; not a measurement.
{"formula": "SrCa2O3", "space_group": "P-3m1", "property": "dielectric response", "method": {"name": "r²SCAN perturbation theory, at 0 K", "program": "dft", "known_error": "In our tests against measurements, in r²SCAN, electronic permittivities of main-group and closed-shell compounds were typically 4% too high (65 crystals), and static ones under 20 were 4% off (85, mostly measured at room temperature)."}, "notes": ["The indices and the reflectance, at normal incidence, hold well below the gap and above the vibrations, and the polarisability is by Clausius and Mossotti's relation. A single permittivity is a mean over directions, and the single index and the reflectance follow from the mean electronic permittivity. The principal indices are listed lowest first, and the birefringence is their spread.", "Tensors have x along a and y in the plane of a and b, and a Born tensor is that of the atom at its site's listed position, with a row for each direction of the field. An element's sites are numbered in the structure's order.", "The listed frequencies are harmonic, at Γ and transverse, with each degenerate set given once. Stability away from Γ wasn't calculated.", "The remaining notes are on the crystal's structure and ground state.", "The gap in r²SCAN is typically 20 to 30% too narrow, by our tests."], "structure": {"cell": {"a": 3.474, "c": 8.536}, "sites": [["Sr", "1a", 0, 0, 0], ["Ca", "2d", "1/3", "2/3", 0.3401], ["O", "1b", 0, 0, 0.5], ["O", "2d", "1/3", "2/3", 0.8198]], "relaxed_in": "r²SCAN", "starting_structure": "a calculated one from the Open Quantum Materials Database"}, "values": {"static_permittivity": 15.3, "electronic_permittivity": 3.54, "ionic_permittivity": 11.7, "refractive_index": 1.88, "principal_refractive_indices": [1.88, 1.88, 1.881], "birefringence": 0.001, "reflectance_below_the_gap": 0.093, "electronic_polarisability_Å3_per_formula_unit": 9.76, "static_permittivity_tensor": [[15.3, 0, 0], [0, 15.3, 0], [0, 0, 15.2]], "electronic_permittivity_tensor": [[3.54, 0, 0], [0, 3.54, 0], [0, 0, 3.54]], "born_charges_e": [{"site": "Sr", "mean": 2.43, "tensor": [[2.4, 0, 0], [0, 2.4, 0], [0, 0, 2.48]]}, {"site": "Ca", "mean": 2.33, "tensor": [[2.34, 0, 0], [0, 2.34, 0], [0, 0, 2.32]]}, {"site": "O1", "mean": -2.33, "tensor": [[-2.34, 0, 0], [0, -2.34, 0], [0, 0, -2.32]]}, {"site": "O2", "mean": -2.38, "tensor": [[-2.37, 0, 0], [0, -2.37, 0], [0, 0, -2.4]]}], "infrared_active_frequencies_cm-1": [120, 225, 255, 271, 287, 484], "permittivity_that_each_adds": [0.03, 1.32, 7.77, 2.57, 0.04, 0.0], "other_optical_frequencies_cm-1": [151, 289, 290, 503], "highest_polar_longitudinal_frequency_cm-1": 536}, "ground_state": {"method": "r²SCAN", "program": "dft", "energy_above_hull_meV_per_atom": 25, "magnetic_order": "none"}, "notes_on_the_results": {"notes": ["Of the 11.7 that the ions add to the mean permittivity, 7.77 comes from the vibration at 255 cm⁻¹ (kinetic energy 75% O and 20% Ca), 2.57 from that at 271 cm⁻¹ (51% O and 47% Ca) and 1.32 from that at 225 cm⁻¹ (52% Sr and 38% O). The polar vibrations' mean frequency, weighted by what each adds and taken over inverse squares, is 254 cm⁻¹.", "The lowest optical vibration's kinetic energy is 54% Sr and 40% Ca, and the highest one's 79% O and 21% Ca.", "The structure's symmetry forbids piezoelectricity."]}, "run_times": {"this_property": ["r²SCAN DFPT Γ-point phonons, permittivity and Born charges with their ground state (6 atoms, 144 k-points, further k-points of its own for the field's response): 31 s on 4 vCPUs (AMD EPYC)."]}}